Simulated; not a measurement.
{"formula": "SrCrO4", "space_group": "I4_1/a", "property": "point defect", "of": {"defect": "Sr vacancy"}, "method": {"name": "HSE06 supercell at one k-point, with the atoms held where r²SCAN left them after a search in PBEsol, and corrected for its size", "program": "VASP 6.6.1, with our DFT code for the band gap and the permittivities, and pydefect 0.10.1 for the correction"}, "notes": ["Charges from +2 to −2 were calculated, in a supercell of 60 atoms whose images lie 10.3 Å apart. There, at one mean-value k-point, away from Γ, VASP relaxed 32 defect structures with PBEsol, and then, with r²SCAN, the best at each charge that the defect held. A relaxation stops, often at its first step in the second functional, once it is predicted to gain under 4 meV more in the first or 8 meV in the second, and that gain is counted. One that runs out of steps may have up to 50 meV left. The size correction (after Kumagai and Oba) uses a static permittivity of 8.1 to 12.0 by axis.", "Each charge's spin was chosen at a k-point that splits degenerate levels, and in PBEsol unless another came close there, so a higher one may be the true one. Only the nearest neighbours are listed, so longer bonds may be left out.", "In such a compound of Cr, HSE06's gap may be too wide as well as too narrow, and the levels' depths err with it.", "The remaining notes are on the crystal's structure and ground state.", "In a chromate or an alkali metal's vanadate, the gap in r²SCAN can be too wide, as four were by 15 to 23% in our tests."], "caution": "Some of these results are doubtful; see the notes after them.", "values": {"host_band_gap_eV": 3.85, "stable_charges": null, "transition_levels": [{"charges": "+2/0", "above_valence_band_eV": null, "below_conduction_band_eV": null}, {"charges": "0/-2", "above_valence_band_eV": 1.48, "below_conduction_band_eV": 2.37}]}, "structure": {"origin_choice": 2, "cell": {"a": 5.189, "c": 12.325}, "sites": [["Sr", "4a", 0, 0.25, 0.125], ["Cr", "4b", 0, 0.25, 0.625], ["O", "16f", 0.1067, 0.0101, 0.6995]], "relaxed_in": "r²SCAN", "starting_structure": "a calculated one from the Open Quantum Materials Database"}, "ground_state": {"method": "r²SCAN", "program": "our DFT code", "energy_above_hull_meV_per_atom": 14, "magnetic_order": "none"}, "notes_on_the_results": {"notes": ["VASP then ran HSE06 on five of the defect's structures and on the perfect cell, with the atoms held. Those are the states that were stable in r²SCAN or might become so, and the hybrid hasn't tested any other charge. The valence-band top is the perfect cell's highest level, moved by r²SCAN's step from its k-point to the true top, and the gap of 3.8 eV is HSE06's by our DFT code.", "As the Fermi level rises through the gap, the defect's charge seems to go from +2 to 0, then −2. (+2/0) isn't settled: at a charge of +1, a further electron may well be held like the one before it, but this method can't show by how much. Whatever that state's energy, the charges +2 and 0 cross 1.47 eV above the valence-band top and 2.38 eV below the conduction-band bottom. The charge of 0 may not be stable at all, since the state at a charge of +1 may lie lower. (0/−2) lies 1.48 eV above the valence-band top and 2.37 eV below the conduction-band bottom. It takes more than one electron at once (negative U), and there the charge −1 lies 0.69 eV higher.", "Counting from the valence-band top, the study from r²SCAN's energies, in the same gap, has (+2/0) unsettled at 1.26 eV; (0/−2) at 1.36 eV.", "At a charge of −2, its 8 nearest O (at first 2.61 Å away) move about 0.15 Å outwards. At a charge of 0, one O atom nearby moves 1.0 Å, and then has 1 O at 1.45 Å. At a charge of +2, with two unpaired electrons and 97% of the atoms' spin on two O, one O atom nearby moves 2.2 Å, into the empty site, and then has 1 O at 1.22 Å, while 3 other O atoms move 2.1 to 2.2 Å towards the site.", "At a charge of +2, HSE06 leaves a force of 1.9 eV/Å, net of any in the perfect cell, on an atom, so that state might gain up to some tenths of an eV by relaxing.", "At a charge of +2 and 0 at least one starting structure didn't settle, or rearranged the whole cell, and is left out. At a charge of 0 or above, the vacancy's holes can bond the anions around it in many ways. So further starting structures brought those anions together, or moved one towards the empty site. The most promising new structures, if any, were also relaxed in r²SCAN, and count where it finds them clearly lower. A still lower one isn't ruled out.", "The remaining notes are on the crystal's structure and ground state.", "The crystal lies 14 meV per atom above another structure of this formula, a measured one (COD 9014695) in space group P2_1/c."], "on_the_method": {"known_error": "This sort of defect wasn't checked systematically, but donors' levels deeper than 0.1 eV were 0.3 eV from measured ones on average, and anion vacancies' 0.5 eV."}}, "run_times": {"this_property": ["Our DFT code, r²SCAN single point (12 atoms, 75 k-points): 6 s on 4 vCPUs (Intel Xeon 6975P-C).", "Our DFT code, HSE06 single point with band energies (12 atoms, 75 k-points, bands at 2 k-points): 30 s on 16 vCPUs (Intel Xeon).", "Our DFT code, r²SCAN single point with band energies (12 atoms, 128 k-points, bands at 4 k-points): 11 s on 4 vCPUs (Intel Xeon).", "Our DFT code, r²SCAN DFPT Γ-point phonons, permittivity and Born charges with their ground state (12 atoms, 128 k-points, further k-points of its own for the field's response): 23 s on 16 vCPUs (AMD EPYC).", "pydefect, finite-size charge corrections, 40 runs: 1 to 4 s each on 4 vCPUs (AMD EPYC), summing to 97 s.", "Its runs, timed or not, include those on the perfect crystal, and the semilocal search for the defect's structures."]}}